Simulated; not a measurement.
{"material": "amorphous Si₄₇B₂₅Zn₁₆La₁₂ oxide", "nominal_atomic_percent": {"B": 9.42, "La": 4.52, "O": 62.34, "Si": 17.7, "Zn": 6.03}, "how_its_cells_were_made": "The learned potential PET-MAD-S 1.6 cooled 6 melts of about 100 atoms (starting temperature 4200 to 4400 K) at 110 to 120 K/ps, with its pressure corrected to DFT's, to 45% of their starting temperature, and then to 300 K in a few ps. VASP, in r²SCAN+rVV10 without spin, then relaxed each glass's atoms and volume at 0 K. Springs kept the hot anions from pairing. So fast a quench leaves more disorder than a real glass has, and the composition may really crystallise or unmix.", "caution": "Some of these results are doubtful; see the notes after them.", "cells": 6, "density": {"method": "The volume that VASP's r²SCAN+rVV10 gave after the learned potential's quench.", "known_error": "It was 4% from the measured density (root mean square) in 45 oxide glasses and dense films.", "g_per_cm3": 3.2}, "thermal_conductivity": {"method": "Calculated by the harmonic theory of Allen and Feldman, in r²SCAN+rVV10 without spin, by our plane-wave PAW DFT code. That relaxed each cell's atoms again at its volume, to 0.003 eV/Å, and found its force constants by perturbation theory, at 500 eV and Γ. They were interpolated to 4×4×4 wavevectors, with the long-ranged forces of the Born charges. A mode's diffusivity sums its couplings to the others by the heat flux, and we gave that sum's delta function a Gaussian's standard deviation of 1.4 meV, which is four spacings of the lower half of the modes. The modes have Bose–Einstein statistics, and the structure is frozen at every temperature. Anharmonicity, the long free paths of sound waves, any electrons' heat and a film's interfaces are left out.", "known_error": "It usually reads low, and it failed its check on films. For about 55 bulk oxide glasses at room temperature, it gave a median 0.8 of the measured value, and 0.65 to 1.1 for eight in ten. About a quarter of those were measured as diffusivities, which we multiplied by our own heat capacities. For 19 oxide and nitride films the median was 0.8 too, but that range was 0.5 to 1.6, and it predicted the changes between one laboratory's films no better than assuming none. In–Zn and In–Ga–Zn oxides read 0.45 to 0.75, and no oxide of Hf or Zr could be checked. Other temperatures are nearly unchecked, and the cold values can be much lower still, as Si₃N₄'s was at 100 K.", "numerical_tests": "In tests on three to fourteen oxide cells each, other k-points, a higher cutoff or HSE06 moved the value at 300 K by under 2%. Twice the atoms moved Al₂O₃'s by 2%, and SiO₂'s by −1 ± 8%. VASP's force constants, with our own sum, agreed within 3% in two cells.", "cautions": ["Some of these results are doubtful; see the notes after them."], "at_300_k_w_per_m_k": 0.606, "its_standard_error_over_the_cells": 0.02, "by_cell_at_300_k_w_per_m_k": {"1": 0.673, "2": 0.642, "3": 0.607, "4": 0.532, "5": 0.587, "6": 0.597}, "thermal_diffusivity_at_300_k_mm2_per_s": 0.319, "by_temperature_w_per_m_k": {"100 K": 0.349, "150 K": 0.449, "200 K": 0.518, "250 K": 0.568, "300 K": 0.606, "400 K": 0.66, "500 K": 0.695, "600 K": 0.718}, "notes_on_the_results": {"cautions": ["In cells 5 and 6, some interpolated modes away from Γ are imaginary, and are left out."]}}, "minimum_thermal_conductivity": {"method": "Cahill and Pohl's formula, for comparison, with the speeds of sound from Voigt's averages of VASP's r²SCAN+rVV10 elastic constants. For those a learned potential proposed how the ions follow a strain.", "known_error": "For about 75 oxides and nitrides, the value at 300 K was a median 1.0 times the measured one, and 0.7 to 1.6 for eight in ten. Such cells' Young's moduli average about a fifth under the measured ones, so the speeds are probably a tenth low.", "longitudinal_and_transverse_speeds_km_per_s": [4.56, 2.6], "at_300_k_w_per_m_k": 0.87, "at_high_temperature_w_per_m_k": 0.96}, "thermodynamics": {"method": "Our harmonic sums over the same r²SCAN+rVV10 modes of our DFT code, at constant volume.", "known_error": "They weren't checked against measurements. They leave out anharmonicity, expansion, the glass transition and the configurational entropy.", "heat_capacity_j_per_g_k": {"100 K": 0.25, "150 K": 0.363, "200 K": 0.456, "250 K": 0.532, "300 K": 0.596, "400 K": 0.693, "500 K": 0.76, "600 K": 0.806}, "vibrational_entropy_at_300_k_j_per_k_and_mole_of_atoms": 16.7, "zero_point_energy_mev_per_atom": 98.6}, "vibrations": {"method": "Our sums over the same harmonic r²SCAN+rVV10 modes and Allen–Feldman diffusivities of our DFT code, with the cells pooled. A participation ratio is 1 where all atoms share a mode's energy equally.", "known_error": "They weren't checked against measurements. In four cells of various glasses, VASP's wavenumbers agreed within about 5 cm⁻¹ (root mean square). So small a cell describes the lowest band poorly, and overstates a localised mode's participation ratio.", "columns": ["per cent of the modes", "their mean diffusivity in mm²/s", "per cent of the conductivity at 300 K", "their mean participation ratio at Γ", "per cent of the infrared intensity at Γ, by the Born charges of every cell"], "by_wavenumber_per_cm": {"0 to 100": [9.3, 0.596, 27.7, 0.26, 0.5], "100 to 200": [14.9, 0.413, 29.7, 0.35, 2.4], "200 to 300": [11.7, 0.286, 15.0, 0.38, 3.0], "300 to 400": [10.8, 0.242, 10.5, 0.37, 4.0], "400 to 500": [9.7, 0.229, 7.8, 0.35, 6.6], "500 to 600": [7.3, 0.157, 3.4, 0.26, 4.5], "600 to 700": [5.9, 0.134, 1.9, 0.2, 3.2], "700 to 800": [5.2, 0.155, 1.5, 0.21, 4.6], "800 to 900": [4.1, 0.094, 0.6, 0.14, 7.0], "900 to 1000": [5.0, 0.092, 0.5, 0.12, 11.5], "1000 to 1100": [6.1, 0.151, 0.8, 0.13, 17.5], "1100 to 1200": [4.0, 0.156, 0.4, 0.11, 10.0], "1200 to 1300": [1.8, 0.137, 0.1, 0.06, 6.4], "1300 to 1400": [2.2, 0.157, 0.1, 0.06, 10.6], "1400 to 1500": [1.7, 0.19, 0.1, 0.06, 6.2], "1500 to 1600": [0.2, 0.107, 0.0, 0.04, 1.2], "2000 to 2100": [0.1, 0.04, 0.0, 0.02, 0.7]}}, "dielectric_response": {"method": "Perturbation theory in r²SCAN+rVV10 by our DFT code, on a shifted 2×2×2 mesh, with the ions' part from the harmonic modes at Γ. One soft mode can dominate that part in a cell, so these are medians over every cell.", "known_error": "These weren't themselves checked against measurements. In 356 oxide cells both constants were a median 2% above those of a method in VASP, whose static constant erred by about 25% against measured oxides. That one was 1.6 to 1.8 times too high for five of nine films with much La or Zr, and only 0.4 to 0.6 of the four highest measured constants, those of Nb₂O₅, SrTa₂O₆, LaLuO₃ and a bismuth borate.", "electronic_dielectric_constant": 2.59, "static_dielectric_constant": 6.97, "mean_born_charges_e": {"B": 2.22, "La": 3.88, "O": -1.73, "Si": 3.23, "Zn": 2.0}}, "notes_on_the_results": {"caution": ["In these cells, as last relaxed in r²SCAN+rVV10 by our DFT code, boron has only two neighbours within 2 Å at 2 of 57 sites. The learned potential's fast quench often leaves such atoms, which a real glass needn't have. In r²SCAN+rVV10, cells with them typically have a harmonic mode at 1,800 to 2,100 cm⁻¹, which cells without them lack."]}, "run_times": ["r²SCAN+rVV10 relaxation, perturbation theory with a field and Allen–Feldman sums in our DFT code, 6 runs (98 to 101 atoms): 394 to 535 s each on 16 vCPUs (AMD EPYC)."]}